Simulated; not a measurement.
{"formula": "SrPt2Al4", "space_group": "Pnma", "property": "plasma frequency and Fermi velocity", "method": {"name": "r²SCAN", "program": "The DFT code and BoltzTraP2 26.3.1", "known_error": "In our tests on 28 metals, its plasma frequencies missed the measured ones by 13% in the median and were mostly too high, most of all in the magnets Fe and FeSn, at 1.7 and 2.6 times the measured."}, "notes": ["BoltzTraP2 interpolated the bands from 519 irreducible k-points. The sums over the Fermi surface are at 300 K, without spin–orbit coupling. The plasma frequency is Drude's, unscreened. All electrons are taken to have one mean free path λ, which isn't calculated. Correlations that make electrons heavier are left out."], "caution": "The crystal's structure or ground state is in some doubt; see the notes after the results.", "values": {"plasma_frequency_eV": 4.04, "rms_fermi_velocity_1e5_m_per_s": 5.83, "resistivity_times_mean_free_path_1e-16_ohm_m2": 18.4, "lowest_plasma_frequency_eV": 2.01, "highest_plasma_frequency_eV": 5.88, "resistivity_times_mean_free_path_along_best_axis_1e-16_ohm_m2": 9.25, "resistivity_times_mean_free_path_along_worst_axis_1e-16_ohm_m2": 63.5}, "structure": {"cell": {"a": 17.386, "b": 4.358, "c": 6.743}, "sites": [["Sr", "4c", 0.1387, 0.25, 0.0165], ["Pt", "4c", 0.2157, 0.25, 0.5307], ["Pt", "4c", 0.4644, 0.25, 0.7543], ["Al", "4c", 0.0709, 0.25, 0.4881], ["Al", "4c", 0.3045, 0.25, 0.2271], ["Al", "4c", 0.3142, 0.25, 0.8314], ["Al", "4c", 0.4663, 0.25, 0.3333]], "relaxed_in": "r²SCAN", "starting_structure": "a calculated one from the Alexandria database"}, "ground_state": {"method": "r²SCAN", "program": "dft", "energy_above_hull_meV_per_atom": 106, "magnetic_order": "none"}, "notes_on_the_results": {"notes": ["The plasma frequency is 5.88 eV along b, 3.23 along c and 2.01 along a, with a root mean square of 4.04. On their own k-mesh, these sums have 0.34 states per eV and atom at the Fermi level.", "The resistivity times λ is 9.25 × 10⁻¹⁶ Ω m² along b, 25.4 along c and 63.5 along a, with a harmonic mean of 18.4.", "The remaining notes are on the crystal's structure and ground state.", "Started from a learned potential's guess instead, DFT relaxes the crystal into another form, with space group Pnma and 19.15 Å³ per atom, which is 87 meV per atom lower, and which the energy above the hull doesn't count."]}, "run_times": {"this_property": ["r²SCAN single point with band energies, 7 runs (28 atoms, 100 k-points): from 26 s (bands at 36 k-points) to 2.1 min (bands at 519 k-points) on 16 vCPUs, summing to 7.6 min.", "BoltzTraP2, band interpolation and Boltzmann transport, 4 runs (28 atoms, 17 bands): from 5 s (36 irreducible k-points) to 5 s (519 irreducible k-points) on 4 vCPUs (Intel Xeon), summing to 20 s.", "Together these used 2.0 vCPU-hours."]}}